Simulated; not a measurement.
{"formula": "Hf4Cu2S", "space_group": "C2/m", "property": "optical response and colour of a metal", "method": {"name": "r²SCAN", "program": "dft", "known_error": "In our tests on 21 metals, its reflectance near 633 nm missed the measured one by 4 percentage points in the median, but by 19 to 28 in copper, TiN and AuAl₂, and in an earlier test by 38 in VN."}, "notes": ["The spectrum is that of independent particles, without local fields or spin–orbit coupling. The free electrons' damping isn't calculated, but taken as 0.1 eV. The transitions between bands are smeared by 0.1 eV, and their lifetimes, which would smooth peaks and dips, are left out.", "A reflectance is a flat surface's at normal incidence, and the colour is that of its mirror reflection in daylight. They and ε are means over polarisations. The film is free-standing and has that mean ε, and the sunlight is AM1.5G. The sphere is far smaller than the wavelength, and a value for a range is a mean over photon energy.", "r²SCAN puts the filled d bands of Cu too high, so any transitions from them begin too low, in a true metal by some tenths of an eV.", "The lowest plasmon is taken as the first energy at which ε₁ rises through zero with an ε₂ under 2, or under 5 if that zero is sharp. The strongest peak of energy loss can lie far higher. Over 8 eV ε₁ often grazes zero, so the plasmon can be many eV wide, and another zero could have counted. Its energy hasn't been tested against measurement."], "values": {"unscreened_plasma_energy_of_free_electrons_eV": 3.3, "least_unscreened_plasma_energy_over_polarisations_eV": 2.59, "polarisation_of_plasmon_and_onset": "in the direction in which the crystal conducts best", "lowest_plasmon_eV": 17.89, "interband_onset_eV": null, "reflectance_percent": {"450 nm": 42, "550 nm": 49, "633 nm": 52, "650 nm": 52}, "permittivity_at_633_nm": {"ε1": -0.79, "ε2": 16}, "interband_ε2": {"0.5 eV": 60, "0.75 eV": 44, "1 eV": 34, "1.25 eV": 29, "1.5 eV": 22, "2 eV": 16, "3 eV": 11, "5 eV": 8.6}, "plasmonic_quality_−ε1/ε2_at_633_nm": 0.05, "colour_CIELAB": {"L*": 75, "a*": 1, "b*": 7, "C*": 7}, "sunlight_absorbed_by_an_opaque_piece_percent": 45, "daylight_through_a_10_nm_film_percent": 31, "width_of_hyperbolic_range_eV": 0.0, "absorption_of_a_small_sphere_in_water_um2_per_um3": {"400 to 700 nm": 18, "700 to 1350 nm": 5.9}, "mean_interband_ε2_from_800_to_2500_nm": 37}, "structure": {"cell": {"a": 11.043, "b": 3.569, "c": 7.776, "beta": 124.45}, "sites": [["Hf", "4i", 0.0916, 0, 0.3817], ["Hf", "4i", 0.3181, 0, 0.9069], ["Cu", "4i", 0.3815, 0, 0.332], ["S", "2a", 0, 0, 0]], "relaxed_in": "r²SCAN", "starting_structure": "a calculated one from the Alexandria database"}, "ground_state": {"method": "r²SCAN", "program": "dft", "energy_above_hull_meV_per_atom": 69, "magnetic_order": "none"}, "notes_on_the_results": {"notes": ["The free electrons' plasma energy is 3.30 eV (4.2 along b, 2.9 along c and 2.6 perpendicular to the bc plane). The plasmon is given for light polarised in the direction in which the crystal conducts best. That polarisation's ε₁ first rises through zero at 2.52 eV, but with an ε₂ of 11 that is too damped to count as a plasmon. The lowest zero that is sharp, or has little loss, is the plasmon at 17.89 eV.", "For light polarised in the direction in which the crystal conducts best, the ε₂ of the transitions between bands is already over 1 at 0.3 eV, the lowest energy that is looked at, so no onset is given. A clear window, in which it stays under 1 just above the plasmon, is looked for only where the plasmon lies under 5 eV.", "At 633 nm, by axis, ε is −3.4 + 16i at 7° from c, −0.75 + 18i along b and 1.8 + 16i nearly perpendicular to the bc plane. Depending on the polarisation, the reflectance runs from 48 to 55%, a contrast of 7 points.", "The absorption of a small sphere of it in water has no strong, clear peak between 0.5 and 5 eV, but rises to 49 μm² per μm³ by 5 eV. The sphere's plasmon needs ε₁ near −3.5 and a small ε₂.", "From 1.72 eV to 2.52 eV, ε₁ is negative for one polarisation and positive for another, and that is the widest of several such stretches. But to count as hyperbolic it has to be larger in size than ε₂ in both, and no such range is 0.05 eV wide. Within that stretch it comes nearest at 2.36 eV, where ε is −1.9 + 13i along b and 1.9 + 13i at 24° from a."]}, "run_times": {"this_property": ["r²SCAN single point with independent-particle optics (7 atoms, 450 k-points, 134 bands, k·p interpolation between the k-points): 2.3 min on 4 vCPUs (AMD EPYC)."]}}